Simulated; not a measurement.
{"formula": "C15H12F2O2", "space_group": "P-1", "property": "Bader charges", "method": {"name": "r²SCAN+rVV10, with Bader's analysis of the density", "program": "our DFT code", "known_error": "In our tests on over 100 crystals, our DFT code's and VASP's mean charges of an element differed by 0.01 e in the median, and by about 0.3 e at most, in perchlorates, where our DFT code's match a calculation with all the electrons."}, "notes": ["Sites are numbered by element in the order of the structure's list, and are given only where an element's atoms differ by 0.05 e or more.", "A Bader charge is not an oxidation state: in a salt it's usually smaller, and in an alloy it also counts how the atoms share the space.", "Our own script averages the atoms' charges, and gives any maximum of the density on a bond between two like atoms of a non-metal or metalloid to those atoms.", "The remaining notes are on the crystal's structure and ground state.", "In a crystal of molecules, the gap in r²SCAN+rVV10 was typically 35 to 45% narrower than by G₀W₀ in our tests."], "structure": {"cell": {"a": 6.957, "b": 7.848, "c": 11.329, "alpha": 89.79, "beta": 105.09, "gamma": 97.78}, "sites": [["C", "2i", 0.0973, 0.1284, 0.3072], ["C", "2i", 0.0868, 0.7473, 0.5297], ["C", "2i", 0.1095, 0.2199, 0.5142], ["C", "2i", 0.0988, 0.8345, 0.7333], ["C", "2i", 0.1547, 0.3358, 0.8578], ["C", "2i", 0.1965, 0.1578, 0.4296], ["C", "2i", 0.1934, 0.7729, 0.651], ["C", "2i", 0.2027, 0.8528, 0.8669], ["C", "2i", 0.2331, 0.3305, 0.9939], ["C", "2i", 0.2844, 0.6606, 0.0308], ["C", "2i", 0.2927, 0.4909, 0.0723], ["C", "2i", 0.3409, 0.8001, 0.1152], ["C", "2i", 0.3588, 0.4694, 0.1985], ["C", "2i", 0.405, 0.7726, 0.2394], ["C", "2i", 0.4147, 0.6064, 0.2821], ["H", "2i", 0.0243, 0.4044, 0.8324], ["H", "2i", 0.1153, 0.2045, 0.8201], ["H", "2i", 0.1152, 0.9165, 0.9161], ["H", "2i", 0.1726, 0.0823, 0.2437], ["H", "2i", 0.1893, 0.2412, 0.6097], ["H", "2i", 0.2685, 0.407, 0.819], ["H", "2i", 0.3457, 0.7431, 0.6805], ["H", "2i", 0.3535, 0.9259, 0.8844], ["H", "2i", 0.3305, 0.9297, 0.084], ["H", "2i", 0.362, 0.3386, 0.2283], ["H", "2i", 0.4466, 0.8817, 0.3039], ["H", "2i", 0.4625, 0.5849, 0.3791], ["O", "2i", 0.2196, 0.681, 0.9095], ["O", "2i", 0.2486, 0.1912, 0.0429], ["F", "2i", 0.176, 0.6873, 0.4496], ["F", "2i", 0.3885, 0.127, 0.4677]], "relaxed_in": "r²SCAN+rVV10", "starting_structure": "a measured one from the Crystallography Open Database"}, "values": {"mean_charges_e": {"C": 0.19, "H": 0.07, "O": -1.18, "F": -0.69}, "charges_of_unlike_sites_e": {"C1": 0.01, "C2": 0.5, "C3": 0.05, "C4": 0.02, "C5": -0.05, "C6": 0.48, "C7": 0.02, "C8": 0.46, "C9": 1.0, "C10": 0.54, "C11": -0.03, "C12": -0.04, "C13": -0.04, "C14": -0.04, "C15": -0.02, "H1": 0.08, "H2": 0.03, "H3": 0.08, "H4": 0.09, "H5": 0.11, "H6": 0.07, "H7": 0.08, "H8": 0.05, "H9": 0.1, "H10": 0.07, "H11": 0.07, "H12": 0.06, "O1": -1.15, "O2": -1.21}, "mean_basin_volumes_Å3": {"C": 10.1, "H": 6.3, "O": 15.5, "F": 16.5}}, "ground_state": {"method": "r²SCAN+rVV10", "program": "our DFT code", "energy_above_hull_meV_per_atom": 246, "magnetic_order": "none"}, "notes_on_the_results": {"notes": ["The remaining notes are on the crystal's structure and ground state.", "Its volume ends 8% smaller than in the measured structure from which it began. The calculation leaves out thermal and zero-point expansion."]}, "run_times": {"this_property": ["Our DFT code, r²SCAN+rVV10 single point with Bader charges (62 atoms, 72 k-points): 37 s on 16 vCPUs (AMD EPYC)."]}}